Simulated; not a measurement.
{"formula": "FeSeCl7", "space_group": "P1", "property": "band gap and magnetic moments under pressure", "method": {"name": "r²SCAN+U+rVV10 (U = 2.5 eV on Fe), from cells of slightly less and more volume with the shape and atoms relaxed, at 0 K", "program": "dft", "known_error": "In our tests of r²SCAN on nine mostly stiff crystals without moments, the gap's dE/d ln V was on average 1.0 eV from the measured one and its dE/dP 7 meV per GPa, though a soft crystal's error per GPa can be many times that, and those tests say nothing of a magnet's slopes."}, "notes": ["Its molecules, chains or layers are only weakly bound to one another, so the modulus, and any slope per GPa, is rough.", "The remaining notes are on the crystal's structure and ground state.", "In our tests on five chlorides and bromides, the gap in r²SCAN with a U was up to 1.5 eV too narrow.", "r²SCAN+U+rVV10 can choose the wrong magnetic order, or give one to a crystal that really has none."], "caution": "Some of these results are doubtful; see the notes after them.", "values": {"gap_slope_with_pressure_meV_per_GPa": -70.0, "gap_slope_with_log_volume_eV": 0.89, "least_direct_gap_slope_with_log_volume_eV": 0.82, "log_moment_slope_with_log_volume": 0.03, "hydrostatic_bulk_modulus_GPa": 12.7}, "structure": {"cell": {"a": 6.281, "b": 8.143, "c": 9.666, "alpha": 85.2, "beta": 77.48, "gamma": 82.95}, "sites": [["Fe", "1a", 0, 0, 0], ["Fe", "1a", 0.2652, 0.4294, 0.4361], ["Se", "1a", 0.4577, 0.3916, 0.9554], ["Se", "1a", 0.6829, 0.8264, 0.4289], ["Cl", "1a", 0.0482, 0.6444, 0.5339], ["Cl", "1a", 0.1801, 0.3632, 0.2381], ["Cl", "1a", 0.1723, 0.5025, 0.8758], ["Cl", "1a", 0.222, 0.2193, 0.5894], ["Cl", "1a", 0.3467, 0.0579, 0.9491], ["Cl", "1a", 0.4285, 0.9244, 0.3152], ["Cl", "1a", 0.4841, 0.8082, 0.6411], ["Cl", "1a", 0.5687, 0.6193, 0.0018], ["Cl", "1a", 0.6104, 0.4901, 0.3883], ["Cl", "1a", 0.6817, 0.3559, 0.7534], ["Cl", "1a", 0.7822, 0.2159, 0.0941], ["Cl", "1a", 0.817, 0.0538, 0.4492], ["Cl", "1a", 0.9125, 0.9182, 0.8147], ["Cl", "1a", 0.9881, 0.7884, 0.1631]], "relaxed_in": "r²SCAN+U+rVV10 (U = 2.5 eV on Fe)", "starting_structure": "a measured one from the Crystallography Open Database"}, "ground_state": {"method": "r²SCAN+U+rVV10", "program": "dft", "energy_above_hull_meV_per_atom": 19, "band_gap_eV": 2.62, "magnetic_order": "ferrimagnetic"}, "notes_on_the_results": {"notes": ["With 2% less and more volume (steps of 0.02 in ln V), and the shape and atoms relaxed, in the same magnetic order, the pressure changes by +0.27 and −0.23 GPa, which is a bulk modulus of 12.7 GPa. Each 1% of volume changes a by 0.32%, b by 0.32% and c by 0.37%, and the angles too.", "The r²SCAN+U+rVV10 gap changes by −19 meV when squeezed and by +17 meV when stretched, so dE/d ln V is 0.89 eV and dE/dP is −70.0 meV per GPa.", "The least direct gap changes by −17 meV when squeezed and by +16 meV when stretched, so its dE/d ln V is 0.82 eV and its dE/dP is −64.8 meV per GPa.", "The integral of the spin density's size, which is 0.56 μB per atom, changes by −0.06% when squeezed and by +0.05% when stretched, so d ln m/d ln V is 0.03.", "A slope of under 1 eV in the volume is within the method's error, so even its sign is unsure.", "The remaining notes are on the crystal's structure and ground state.", "Its opposed Fe moments are equal, as in an antiferromagnet, and it counts as ferrimagnetic only because no symmetry relates their sites."]}, "run_times": {"this_property": ["r²SCAN+U+rVV10 relaxation in a fixed cell, 9 runs (18 atoms, 90 k-points, spin-polarised): from 70 s (3 steps) to 2.9 min (1 step) on 16 vCPUs, summing to 17 min.", "r²SCAN+U+rVV10 single point with band energies, 3 runs (18 atoms, 90 k-points, bands at 42 k-points, spin-polarised): 46 to 51 s each on 16 vCPUs (AMD EPYC), summing to 2.4 min.", "Together these used 5.1 vCPU-hours."]}}